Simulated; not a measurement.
{"step": "Zn(C2H5)* + CuCl* → Zn(C2H5)Cl* + Cu*", "face": "Cu(111)", "about": "Part of a network of reactions for the thermal atomic layer deposition of Cu on itself. The slab was cut from the crystal at rev-vdW-DF2's lattice (a = 3.608 Å), and is 6.2 Å thick, with its lowest 50% of atoms held. In rev-vdW-DF2's tests of this slab with Cl, CO and an adatom, a finer k-mesh than the energies' moved an energy of adsorption by up to 0.02 eV (1.4%), a wider cell (where the site was the same) by 0.03 eV (2.2%), and more held layers by 0.04 eV (3.0%), where the percentages are of those energies' mean size.", "method": "Plane-wave PAW DFT in our DFT code. rev-vdW-DF2 made the structures and vibrations, from starts that learned potentials proposed, and r²SCAN+rVV10, optB88-vdW and RPBE are single points on those structures. optB88-vdW is close kin to rev-vdW-DF2, so their agreement shows little, and RPBE has no dispersion, so it binds large fragments too weakly. A star marks what is adsorbed. Each fragment is alone in its cell on a clean face, where a film that grows is crowded and rough. Energies are electronic, with no zero-point energy unless they say so. The slab is Cu64, with its lowest 32 atoms held, in a cell of 0.90 nm² by 25 Å, with a dipole correction. Its k-mesh is 2×2 shifted for structures and 4×4 shifted for energies, which are extrapolated from a Gaussian smearing of 0.2 eV. Each energy had a search for lower electronic states. rev-vdW-DF2's also tested for a magnet, and the other methods have spin only where it found one. Reactants and products are each at their lowest found, and apart, from runs that aren't among those timed here. For a metal complex that any cycle doses, a whole silane, H2, O2, O3 and N2O, that is only among the forms in which it lands from the gas.", "search": "The learned potential PET-MAD began 36 scans and 80 guesses with the bonds half made, and refined the lowest.", "known_errors": ["Against 9 binding energies of H, O and small molecules on Ru, Rh and Ir, derived from measurements, the mean absolute error was 0.33 eV (29% of the mean size) in rev-vdW-DF2, 0.49 (43%) in r²SCAN+rVV10, 0.33 (29%) in optB88-vdW and 0.29 (25%) in RPBE. In rev-vdW-DF2, all of them were too strong. RPBE's error is mostly that of NH₃ and two alkanes, which it binds too weakly or not at all. In rev-vdW-DF2, 7 differences between them of over 0.2 eV (0.61 on average) were 25% off, and 100% had the right sign. So rev-vdW-DF2 missed our pass mark (0.2 eV and 25%, with differences under 50% off and 85% right in sign). Trends between faces are barely tested. No measured case had a halogen, a precursor or a large ligand, or was on Mo or a compound.", "In all 26 whole reactions that were checked against tabulated enthalpies (of metal halides, carbonyls and RuO₄), all four methods put the way from the gaseous precursor to the film too far uphill, by a mean 1.6 to 1.9 eV a molecule (47% to 57% of the mean size). Their spread doesn't show this error, and how it's shared among the steps is unknown.", "A random 162 steps were searched again on PET-MAD alone, about three times as hard and from another seed. In rev-vdW-DF2 its top was over 0.1 eV lower (about 14% of a typical barrier) in 24, and that much higher in 11. Only 10 of the lower ones were converged saddles that lead to the products, and those were at most 0.5 eV lower.", "As a test of the program alone, VASP made r²SCAN+rVV10 single points on the same structures for 1099 steps of smaller fragments without spin. Its barriers differed from our DFT code's by a mean 0.004 eV (0.6% of their mean size), and by at most 0.03."], "outcome": "Its barrier is unknown, which doesn't show that the step is slow. The search with the potential found no path from these reactants to these products.", "notes": ["Zn(C2H5)Cl* has no energy, as it relaxed to Zn(C2H5)* + Cl*."], "run_times": ["a search for a fragment's poses with the learned potential PET-MAD (72 atoms): 576 s on 16 vCPUs (Intel Xeon).", "a search for a step's saddles with the learned potential PET-MAD (74 atoms): 1,247 s on 16 vCPUs (Intel Xeon)."]}